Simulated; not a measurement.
{"formula": "Sc4Cu2Ga5", "space_group": "P2/m", "property": "orbital make-up of the electronic states", "method": {"name": "r²SCAN, with Löwdin's projections of the states", "program": "our DFT code", "known_error": "In our tests on 61 crystals, our DFT code and VASP agreed within 0.05 eV on a centre and 1 point on a share nine times in ten, but another choice of orbitals often changes a share by 10 to 60% of itself, and typically moves a centre by 0.1 eV, or by 0.3 for an early metal's d and 0.7 for a metal's p."}, "notes": ["Our DFT code projects the states on free atoms' orbitals, made orthogonal by Löwdin's method, and our own script averages over energy, so counts and shares are approximate.", "A shell's centre is the mean energy of the middle 80% of its filled states, over all its element's atoms, and its marks are the means around their 10% and 90% points. Its count includes its share of the bonds, so a formally empty shell has one too.", "Energies are from the Fermi level, and states are counted down to −12 eV, or −17 for Sc 3d, Ga 4s and Ga 4p. A shell may have gaps between its marks, so its centre is a mean and needn't be a level. Weight in a distant band can pull a mark far out, and the centre too.", "Densities of states are of both spins, and are converged to about 5%, except beside narrow peaks and in dips. Those at the Fermi level are averaged over about 0.1 eV, so beside a steep edge they take in its tail.", "The rest of the states lies in shells that aren't named, such as most elements' outer s, or in no orbital, as between the atoms. Most metals' empty p shells aren't projected on, so their neighbours' counts and shares take in part of that weight.", "The d shell of Sc is wide enough to take in part of the neighbours' states, so its weight in the filled states and at the Fermi level can be too high."], "values": {"filled_shells": {"Sc 3d": {"electrons_per_atom": 1.9, "centre_eV": -1.94, "lower_mark_eV": -5.4, "upper_mark_eV": -0.2}, "Cu 3d": {"electrons_per_atom": 9.7, "centre_eV": -3.61, "lower_mark_eV": -4.2, "upper_mark_eV": -2.8}, "Ga 4s": {"electrons_per_atom": 1.2, "centre_eV": -6.42, "lower_mark_eV": -9.1, "upper_mark_eV": -2.5}, "Ga 4p": {"electrons_per_atom": 2.4, "centre_eV": -2.82, "lower_mark_eV": -7.1, "upper_mark_eV": -0.6}}, "states_at_the_fermi_level_per_eV_per_atom": 0.64, "mean_states_per_eV_per_atom_in_ranges_from_the_fermi_level": {"−1.5 to 0 eV": 0.52, "−0.3 to 0 eV": 0.59, "0 to 0.3 eV": 0.65, "0 to 1.5 eV": 0.55}, "shares_at_the_fermi_level_percent": {"Sc 3d": 59, "Ga 4p": 25, "Cu 3d": 3, "Ga 4s": 2, "the rest": 11}, "states_at_the_fermi_level_per_eV_per_atom_of_its_element": {"Sc 3d": 1.03, "Cu 3d": 0.11, "Ga 4s": 0.033, "Ga 4p": 0.36}}, "structure": {"cell": {"a": 6.783, "b": 3.222, "c": 8.818, "beta": 94.43}, "sites": [["Sc", "2m", 0.2388, 0, 0.5594], ["Sc", "2m", 0.3277, 0, 0.1211], ["Cu", "2n", 0.4367, 0.5, 0.3659], ["Ga", "1b", 0, 0.5, 0], ["Ga", "2n", 0.062, 0.5, 0.3033], ["Ga", "2n", 0.3157, 0.5, 0.8374]], "relaxed_in": "r²SCAN", "starting_structure": "a calculated one from the Alexandria database"}, "ground_state": {"method": "r²SCAN", "program": "our DFT code", "energy_above_hull_meV_per_atom": 121, "magnetic_order": "none"}, "notes_on_the_results": {"notes": ["Within 1.5 eV of the Fermi level the density of states, per eV and atom and averaged over about 0.1 eV, is highest (0.66) at +0.15 eV. Within 1.5 eV of the Fermi level it is lowest (0.36) at +1.15 eV."]}, "run_times": {"this_property": ["Our DFT code, r²SCAN single point with density of states (11 atoms, 264 k-points, 1,600-point k-mesh for the density of states): 81 s on 16 vCPUs (Intel Xeon)."]}}